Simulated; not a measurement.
{"formula": "Mn2ZrS4", "space_group": "P4_122", "property": "magnetocrystalline anisotropy and orbital moments", "method": {"name": "r²SCAN with spin–orbit coupling, in the projected form, by second variation, without the spins' canting", "program": "dft", "known_error": "On insulators with first-row d³ or high-spin d⁵ ions in our tests, it missed the measured anisotropy by up to 0.35 meV per magnetic atom. On eight of those in the DFT code, second variation missed by up to 0.13 meV, which was half of that crystal's measured value, and gave the wrong sign for one with a tiny anisotropy. r²SCAN has no unique form for spins that can tilt. On 60 random magnets with small cells, in the DFT code but with older PAW data and coarser k-meshes, the spin–orbit part in its multicollinear form, which we trust less, differed from the projected form's by a median of 21%, and had the other sign for 6."}, "notes": ["In the calculated order, spins are parallel out to 3.69 Å, and opposed in all of the Mn1–Mn2 pairs at 4.35 Å and in all at 4.40 Å. An element's sites are numbered as they come in the structure. The real crystal's pattern can be another.", "The anisotropy is for 0 K, and includes the dipolar energy. We haven't tested the orbital moments against measurements.", "The remaining notes are on the crystal's structure and ground state.", "r²SCAN can choose the wrong magnetic order, or give one to a crystal that really has none."], "caution": "Some of these results are doubtful; see the notes after them.", "values": {"anisotropy_constant_MJ_per_m3": 0.017, "anisotropy_energy_meV_per_magnetic_atom": 0.0079, "easy_axis": "c", "direction_is_clear_of_the_known_error": false, "orbital_moments_μB": {"spins along c": {"Mn1": 0.005, "Mn2": 0.005}, "spins along a": {"Mn1": 0.005, "Mn2": 0.005}}}, "structure": {"cell": {"a": 7.469, "c": 10.508}, "sites": [["Mn", "4a", 0, 0.2458, 0], ["Mn", "4c", 0.2497, 0.2497, 0.375], ["Zr", "4b", 0.5, 0.2336, 0], ["S", "8d", 0.0104, 0.2484, 0.7558], ["S", "8d", 0.2534, 0.4857, 0.9942]], "relaxed_in": "r²SCAN", "starting_structure": "a calculated one from the Alexandria database"}, "ground_state": {"method": "r²SCAN", "program": "dft", "energy_above_hull_meV_per_atom": 21, "magnetic_order": "ferrimagnetic"}, "notes_on_the_results": {"notes": ["Spin–orbit coupling is added to the collinear state by second variation. In r²SCAN the spin moments within atomic spheres are Mn1 4.29, Mn2 −4.12, Zr −0.04 μB. Without spin–orbit coupling, and on a rough k-mesh, the gap is about 0.4 eV.", "The easy axis comes out as c. Spins at right angles to it, along a, cost 0.0079 meV per magnetic atom more, so K = 0.0172 MJ/m³, to within about 0.0001 from the k-points and their smearing. K is less than semilocal functionals usually miss by in an insulator, so which direction is easier isn't settled.", "In meV per magnetic atom, the energy along a less that along c is made of −0.0012 from spin–orbit coupling in second variation and +0.0091 from the dipolar fields between the atoms (without a sample's shape). Half the change in each element's spin–orbit energy is Mn −0.0011, Zr −0.0027, S +0.0025. That splits what two elements cause together equally between them, and would add up to the first part if second order were exact.", "Orbital moments are means over a site's atoms, projected on orthogonalised (Löwdin) atomic orbitals, in second variation, and positive where parallel to the atom's spin.", "The elements' parts nearly cancel, so second variation may be far off a self-consistent result.", "The dipolar part is summed over the spin density of the run without spin–orbit coupling. It leaves out each atom's field on itself, taking an atom to be all the points that lie nearest to it.", "In its projected form, r²SCAN sees the spin density only along the direction that is being tested, so a tilt of the spins away from that direction has no exchange field. Symmetry lets the spins cant when they lie along some of these directions. The projected form leaves out the energy of that canting, which can exceed the whole anisotropy, and reverse its sign. Second variation in the multicollinear form, which includes canting but can also give an ion a false anisotropy, above all one of spin ½, would make the whole energy along a less that along c +0.0065 meV per magnetic atom, in place of +0.0079.", "The finest k-mesh has 256 points, with a smearing of 0.05 eV. The directions are compared by their free energies at that smearing. The PAW data and the cutoff, of 528 eV, are the defaults of the DFT code.", "The remaining notes are on the crystal's structure and ground state.", "Without a U, the gap in r²SCAN of a compound with moments on an open d shell can be several times too narrow."]}, "run_times": {"this_property": ["r²SCAN single point (28 atoms, 32 k-points, spin-polarised): 22 s on 8 vCPUs (Intel Xeon).", "NumPy and SciPy, dipolar sum over the spin density: 24 s on 8 vCPUs (Intel Xeon).", "r²SCAN single point with force-theorem magnetic anisotropy, continued from the converged state, 3 runs (28 atoms, 32 k-points, spin-polarised): from 76 s to 5.3 min (256-point k-mesh for the non-self-consistent bands) on 8 vCPUs (Intel Xeon), summing to 10 min.", "Together these used 89 vCPU-minutes."]}}